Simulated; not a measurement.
{"formula": "Ba3Zr2O7", "space_group": "I4/mmm", "property": "point defect", "of": {"defect": "Ba on Zr's site"}, "method": {"name": "r²SCAN supercell at one k-point, searched from several starting structures in PBEsol, relaxed in VASP, given its energies by single points in our DFT code, corrected for its size, and set against HSE06's band edges", "program": "VASP 6.6.1 for the supercells' structures, with our DFT code for their energies, our DFT code for the band edges and the permittivity, and pydefect 0.10.1 for the correction", "known_error": "This sort of defect wasn't checked systematically, but donors' levels deeper than 0.1 eV were 0.4 eV from measured ones on average, and anion vacancies' 0.6 eV; formation energies were 0.5 eV off for Schottky and Frenkel pairs, nearly all in halides, and a like calculation of neutral oxygen vacancies was 0.8 eV off. All those tests but the oxygen vacancies' had VASP's energies for the supercells, and not our DFT code's. The cells weren't relaxed again in our DFT code, which would usually change the energies only slightly."}, "notes": ["Charges from +2 to −2 were calculated, in a supercell of 108 atoms whose images lie 12.6 Å apart. There, at one mean-value k-point, away from Γ, VASP relaxed 19 defect structures with PBEsol, and then, with r²SCAN, the best at each charge that the defect held. A relaxation stops, often at its first step in the second functional, once it is predicted to gain under 4 meV more in the first or 8 meV in the second, and that gain is counted. One that runs out of steps may have up to 50 meV left. The size correction (after Kumagai and Oba) uses a static permittivity of 24 to 45 by axis.", "Each charge's spin was chosen at a k-point that splits degenerate levels, and in PBEsol unless another came close there, so a higher one may be the true one. This Ba has no valence electron left to give once the defect's charge is −2, so at 0 the further holes are on the host's atoms. Only the nearest neighbours are listed, so longer bonds may be left out. HSE06 often makes so wide a gap too narrow, by a few tenths of an eV or, in the widest, by over 2 eV, so levels may lie further from one edge or both than is given, and one just inside the true gap may be missed. The edges' error also passes into the formation energies of charged states, and of those with a shallow or localised carrier.", "The remaining notes are on the crystal's structure and ground state.", "The gap in r²SCAN is typically 20 to 30% too narrow, by our tests."], "caution": "Some of these results are doubtful; see the notes after them.", "values": {"host_band_gap_eV": 4.68, "stable_charges": [0, -2], "further_charges_may_be_stable": true, "transition_levels": [{"charges": "0/-2", "above_valence_band_eV": 1.59, "below_conduction_band_eV": 3.1}], "formation_energy_with_fermi_level_at_valence_band_top_eV": {"0": 4.25, "-2": 7.43}, "formation_energy_with_fermi_level_in_mid_gap_eV": 2.75, "growth_for_these_energies": {"favours_the_defect": "most", "chemical_potentials_from_elements_at_0_K_eV": {"Ba": -4.55, "Zr": -10.16}, "in_equilibrium_with": ["O₂ gas at 1000 K and 1 bar", "solid Ba₂ZrO₄ from the Materials Project"]}, "opposite_growth": {"chemical_potentials_from_elements_at_0_K_eV": {"Ba": 0.0, "Zr": -0.88}, "in_equilibrium_with": ["elemental Ba", "solid Ba₄Zr₃O₁₀ from Alexandria"], "adds_to_formation_energy_eV": 4.74}}, "structure": {"cell": {"a": 4.204, "c": 21.853}, "sites": [["Ba", "2a", 0, 0, 0], ["Ba", "4e", 0, 0, 0.186], ["Zr", "4e", 0, 0, 0.4027], ["O", "2b", 0, 0, 0.5], ["O", "4e", 0, 0, 0.307], ["O", "8g", 0, 0.5, 0.0962]], "relaxed_in": "r²SCAN", "starting_structure": "a calculated one from the Materials Project"}, "ground_state": {"method": "r²SCAN", "program": "our DFT code", "energy_above_hull_meV_per_atom": 0, "magnetic_order": "none"}, "notes_on_the_results": {"notes": ["Aligned by the mean electrostatic potential, HSE06's valence-band top lies 0.72 eV below r²SCAN's, and its conduction-band bottom 0.28 eV above r²SCAN's, whose gap is 3.69 eV with the supercell's settings. Unless it is said below, a deep level stays put while those edges move, so its depth changes by that edge's shift.", "The formation energies and levels are from single points in our DFT code with r²SCAN, at the same k-point, on the structures that VASP relaxed: the perfect cell's and the defect's at charges of +2, +1, 0, −1 and −2, and also as the trapped hole distorts it. The elements' energies are our DFT code's too, as the chemical potentials are. The structures, the spins, the orbitals that decide which states count and the relaxation that follows a capture are VASP's. So are r²SCAN's own gap and band edges above.", "The level (0/−2) takes more than one electron at once, but there the charge −1 lies 0.02 eV higher with its hole self-trapped (and its self-interaction taken out), so near that a negative U isn't shown.", "At a charge of −2, it has 6 O at 2.41 to 2.72 Å, where Zr had 6 O at 2.09 to 2.13 Å, and lies 0.4 Å off the site, and one O atom has moved 1.1 Å away from the defect's site. At a charge of 0, it has 6 O at 2.39 to 2.79 Å, where Zr had 6 O at 2.09 to 2.13 Å, and lies 0.6 Å off the site, and one O atom has moved 1.6 Å away from the defect's site, and two O have formed a bond of 1.50 Å. At a charge of +1, with one unpaired electron and 77% of the atoms' spin on two O, it has 6 O at 2.38 to 2.67 Å, where Zr had 6 O at 2.09 to 2.13 Å, and lies 0.5 Å off the site, and one O atom has moved 1.5 Å away from the defect's site, and two O have formed a bond of 1.50 Å. At a charge of +2, with two unpaired electrons and 77% of the atoms' spin on four O, it has 6 O at 2.39 to 2.68 Å, where Zr had 6 O at 2.09 to 2.13 Å, and lies 0.4 Å off the site, and one O atom has moved 1.4 Å away from the defect's site, and two O have formed a bond of 1.50 Å.", "The following capture's numbers are only for information, and aren't settled, since one of its two states is never stable. At a charge of −1 the defect can capture an electron from the conduction-band bottom, which frees 3.12 eV. The atoms then move, by 2.7 amu^½ Å in mass-weighted distance, and give 0.73 eV to phonons, so the emission peaks at 2.39 eV. Of that relaxation, 0.32 eV is the correction for the cell's size, mostly for the ions' polarisation beyond it. The motion and its forces are only those within the cell. By the forces that set off that motion, the phonons' mean energy is 52 meV, and so the Huang–Rhys factor is 14. That makes the band 0.46 eV wide at half its height in the cold, and 0.52 eV at 300 K. The two states' parabolas cross 2.0 eV up, which is the classical barrier to capture without light. Any error in HSE06's gap passes into these energies. This capture is at the level (−1/−2), 1.57 eV above the valence-band top and 3.12 eV below the conduction-band bottom. That isn't among the levels above, since the state at a charge of −1 misses being stable by 0.02 eV where it comes nearest. In that state the hole traps itself. 62% of its orbital is on one O, with 20% in all on two Ba nearby. The O's 4 bonds to Ba, of 2.38 to 2.58 Å, change by between −0.11 and +0.19 Å. The O moves 0.24 Å relative to those neighbours.", "At a charge of +1, but for the move of the valence-band top to HSE06's, holes are bound hardly more deeply than in the perfect crystal, if at all, and may lie on the host. So that charge isn't counted. Whether a charge more positive than 0 is stable isn't known, since that turns on an energy that this method can't give.", "These numbers aren't settled, and are only for information. With the Fermi level at the valence-band top, the formation energy came out at 2.23 eV at a charge of +2 and 3.07 eV at +1. Counted from the valence-band top, the runs put the level (+2/+1) at 0.84 eV and the level (+1/0) at 1.18 eV.", "With the Fermi level at the valence-band top, the formation energy is 5.86 eV at a charge of −1. By these runs that charge is never stable.", "O₂ is taken as no richer than at 1000 K and 1 bar, and all else is at 0 K. With the Fermi level less than 0.97 eV below the conduction-band bottom its energy is below zero, so it would form until it had pushed the Fermi level back. The supercell's shape and volume were held, and the strain around this Ba reaches its images, so the formation energies may be too high or too low."]}, "run_times": {"this_property": ["Our DFT code, r²SCAN single point, 8 runs: from 7 s (12 atoms, 64 k-points) to 4.7 min (108 atoms, 1 k-point, spin-polarised, charged cell) on 4 vCPUs (Intel Xeon), summing to 20 min.", "Our DFT code, HSE06 single point with band energies (12 atoms, 25 k-points, bands at 5 k-points): 49 s on 16 vCPUs (AMD EPYC).", "Our DFT code, r²SCAN single point with band energies, 2 runs (12 atoms, 147 k-points): 11 s (bands at 4 k-points) and 37 s (bands at 19 k-points) on 4 vCPUs.", "Our DFT code, r²SCAN DFPT Γ-point phonons, permittivity and Born charges with their ground state (12 atoms, 64 k-points, further k-points of its own for the field's response): 58 s on 4 vCPUs (AMD EPYC).", "pydefect, finite-size charge corrections, 27 runs: 2 to 5 s each on 4 vCPUs, summing to 77 s.", "Its runs, timed or not, include those on the perfect crystal, and any on an element, but not those behind its hull of competing phases."]}}